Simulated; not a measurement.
{"series": "Exchange of hydroxide, oxide or water for C₆H₆O₂, to give M(VI) with 1 × catecholate, at a net charge of −2", "what_changes": "the element M", "about": "These values are gathered from the members' own records, and the series may have further members that aren't given here. A pair of members is compared in the methods that have both. The methods disagree on it if two put it in opposite orders, each by more than any stated margin, and it's otherwise too close to tell if one is within that margin. Signs are counted likewise. A percentage is null where the mean size is within the margin. Agreement between methods doesn't show that they're right.", "quantities": [{"quantity": "log₁₀ K of exchange, with 12 outer waters", "methods_and_checks": ["Single points in def2-TZVPD and SMD water, with any CCSD(T) in a local approximation (DLPNO) and near its basis limit, on B3LYP-D4's structures and vibrations of the lowest forms that a learned potential proposed, at 25 °C. Any CCSD(T) has ωB97M-V's outer waters. All methods share their arrangements, which scatter by about 6 kJ/mol a solute, so small differences between members may be chance. We found too few measured constants of this sort to check it. As a rough guide, this is the check of our binding constants. Against 553 binding constants that were measured, or follow from measured constants, ωB97M-V's values with 12 outer waters were 2.5 powers of ten off on average (50% of their mean size), with a mean error of +1.8.", "The local approximation can err more for a metal's oxo ions than for other species. On seven such reactions it was within 0.04 eV of canonical CCSD(T) for four, and off by 1.0, 2.2 and 2.3 powers of ten for the rest, the last being for HMnO₄'s pKa with no outer waters, which it puts at −2.0 against the canonical −4.3 (about 50% off)."], "members": [{"member": "Mo", "note": "[MoO₄]²⁻ + C₆H₆O₂ ⇌ [MoO₃(C₆H₄O₂)]²⁻ + H₂O.", "ωB97M-V": -0.5, "PBE0-D3(BJ)": -1.5, "r²SCAN-D4": -0.6}, {"member": "W", "note": "[WO₄]²⁻ + C₆H₆O₂ ⇌ [WO₃(C₆H₄O₂)(H₂O)]²⁻.", "ωB97M-V": 4.4, "PBE0-D3(BJ)": 2.9, "r²SCAN-D4": 4.8, "CCSD(T)": 5.2}]}, {"quantity": "log₁₀ K of exchange, with no outer waters", "methods_and_checks": ["Single points in def2-TZVPD and SMD water, with any CCSD(T) in a local approximation (DLPNO) and near its basis limit, on B3LYP-D4's structures and vibrations of the lowest forms that a learned potential proposed, at 25 °C. Each species' form was chosen by ωB97M-V, allowing for outer waters, and so needn't be its lowest without them, or in another method. We found too few measured constants of this sort to check it. As a rough guide, this is the check of our binding constants. Against 553 binding constants that were measured, or follow from measured constants, ωB97M-V's values with no outer waters were 9.3 powers of ten off on average (185% of their mean size), with a mean error of +9.3.", "The local approximation can err more for a metal's oxo ions than for other species. On seven such reactions it was within 0.04 eV of canonical CCSD(T) for four, and off by 1.0, 2.2 and 2.3 powers of ten for the rest, the last being for HMnO₄'s pKa with no outer waters, which it puts at −2.0 against the canonical −4.3 (about 50% off)."], "members": [{"member": "Mo", "note": "[MoO₄]²⁻ + C₆H₆O₂ ⇌ [MoO₃(C₆H₄O₂)]²⁻ + H₂O.", "ωB97M-V": 1.6, "PBE0-D3(BJ)": 1.9, "r²SCAN-D4": 3.3, "LC-ωPBE-D3(BJ)": 1.8}, {"member": "W", "note": "[WO₄]²⁻ + C₆H₆O₂ ⇌ [WO₃(C₆H₄O₂)(H₂O)]²⁻.", "ωB97M-V": 2.1, "PBE0-D3(BJ)": 1.3, "r²SCAN-D4": 3.6, "LC-ωPBE-D3(BJ)": 1.7, "CCSD(T)": 2.9}]}, {"quantity": "the product's shortest bond from the centre to that ligand, in Å", "methods_and_checks": ["B3LYP-D4 in C-PCM water, with no outer waters. Each species' form was chosen by ωB97M-V, allowing for outer waters, and so needn't be its lowest without them, or in another method."], "members": [{"member": "Mo", "note": "In [MoO₃(C₆H₄O₂)]²⁻.", "B3LYP-D4": 2.066}, {"member": "W", "note": "In [WO₃(C₆H₄O₂)(H₂O)]²⁻.", "B3LYP-D4": 2.116}]}]}